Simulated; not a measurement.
{"formula": "CaGa2SiN4", "space_group": "I-42m", "property": "relaxed structure and formation energy", "method": {"name": "r²SCAN", "program": "dft", "known_error": "On compounds other than oxides and halides in our tests, it missed measured formation enthalpies by 0.06 eV per atom and volumes by 1.6% on average. Its competing phases and elements may have used any of our builds. Put on one zero, their energies agreed within 0.13 meV per atom in nine of ten, but about one magnetic run in fifty ended in another state."}, "notes": ["A learned potential took the relaxation's first steps, and DFT finished it. No distortion of lower symmetry was looked for, except any that an order of spins or orbitals brings, so the crystal may be unstable against one.", "The hull is built from a list of measured and predicted phases of these elements, in the same method. Most of those were relaxed by a learned potential and then loosely by DFT, which in a few left the potential's cell as it was.", "Our list of phases has no other structure of this formula, so none was compared.", "The gap in r²SCAN is typically 20 to 30% too narrow, by our tests."], "values": {"formation_energy_eV_per_atom": -0.933, "energy_above_hull_meV_per_atom": 118, "cohesive_energy_eV_per_atom": 4.88, "band_gap_eV": 2.26, "gap_is_direct": false, "least_direct_gap_eV": 2.65, "density_g_per_cm3": 4.68, "volume_Å3_per_atom": 11.68, "magnetic_order": "none", "dimensions_of_bonding": 3, "is_polar": false, "nearest_neighbours_Å": {"Si–N": 1.74, "Ga–N": 1.99, "Ca–N": 2.3}, "neighbours": {"Ca": "4 N at 2.30 Å [CaN₄ tetrahedron, angles 101 to 127°]", "Ga": "4 N at 1.99 Å [GaN₄ tetrahedron, angles 102 to 125°]", "Si": "4 N at 1.74 Å [SiN₄ tetrahedron]", "N": "1 Si at 1.74 Å, 2 Ga at 1.99 Å and 1 Ca at 2.30 Å"}, "shortest_distances_of_other_pairs_Å": {"Ca–Ga": 3.13, "Ga–Si": 3.13, "Ca–Si": 3.47, "Ga–Ga": 3.47}, "lowest_mixture_of_other_formulas": [{"formula": "GaN", "space_group": "P6_3mc", "share_of_atoms": 0.5, "formation_energy_eV_per_atom": -0.653, "structure_is_from": "the Materials Project"}, {"formula": "CaSiN2", "space_group": "P2_12_12_1", "share_of_atoms": 0.5, "formation_energy_eV_per_atom": -1.449, "structure_is_from": "our own calculations"}], "energy_above_that_mixture_meV_per_atom": 118}, "structure": {"cell": {"a": 4.913, "c": 7.742}, "sites": [["Ca", "2a", 0, 0, 0], ["Ga", "4d", 0, 0.5, 0.25], ["Si", "2b", 0, 0, 0.5], ["N", "8i", 0.2029, 0.2029, 0.368]], "relaxed_in": "r²SCAN", "before_relaxation": {"source": "a calculated one from the Alexandria database", "space_group": "I-42m", "cell": {"a": 4.933, "c": 7.924}, "sites": [["Ca", "2a", 0, 0, 0], ["Ga", "4d", 0, 0.5, 0.25], ["Si", "2b", 0, 0, 0.5], ["N", "8i", 0.2035, 0.2035, 0.3695]]}}, "notes_on_the_results": {"notes": ["Through its 4 N, Ca shares corners with 8 Ga and 4 Si. Through its 4 N, Ga shares corners with 4 Ca, 4 Ga (Ga–N–Ga 122°) and 4 Si. Through its 4 N, Si shares corners with 4 Ca and 8 Ga.", "The formation energy is relative to fcc Ca, α-Ga, diamond Si and N₂ molecules.", "The CaSiN₂ in the mixture lies 14 meV per atom below a measured form, which is in space group Pbca (COD 4311197).", "No moments survive from a start with parallel spins.", "The band gap is indirect, from the zone-boundary point k = (0.5, 0.5, 0) to Γ. The least direct gap lies at Γ. Here k is in the reciprocal axes of the conventional cell."]}, "run_times": {"relaxation_and_ground_state": ["The learned potential PET-MAD, first guess at the structure, which DFT may not use (8 atoms): 14 s on 4 vCPUs (AMD EPYC).", "r²SCAN single point, 2 runs (8 atoms): 10 s (5×5×5 k-mesh, spin-polarised) and 20 s (432 k-points) on 4 vCPUs (Intel Xeon).", "r²SCAN relaxation (8 atoms, 5×5×5 k-mesh, 7 steps): 17 s on 4 vCPUs (Intel Xeon).", "r²SCAN single point with band energies, 2 runs (8 atoms, 5×5×5 k-mesh): 7 s (bands at 7 k-points) and 13 s (bands at 70 k-points) on 4 vCPUs (Intel Xeon).", "Together these used 5.4 vCPU-minutes."]}}